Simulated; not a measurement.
{"material": "amorphous Hf₄₁Al₃₁Nb₁₈Pb₁₀ oxide", "family": "optical oxide films and glasses", "design": {"base": "Hf", "second": "Pb", "second_percent": 10, "third": "Nb", "third_percent": 18, "fourth": "Al", "fourth_percent": 31}, "nominal_atomic_percent": {"Al": 10.93, "Hf": 14.46, "Nb": 6.35, "O": 64.73, "Pb": 3.53}, "method": "The learned potential PET-MAD-S 1.6 cooled 6 melts of about 100 atoms (starting temperature 4000 to 4500 K) at 87 to 98 K/ps, with its pressure corrected to DFT's, to 45% of their starting temperature, and then to 300 K in a few ps. r²SCAN+rVV10 then relaxed each glass's atoms and volume at 0 K. Springs kept the hot anions from pairing. So fast a quench leaves more disorder than a real glass has, and the composition may really crystallise or unmix. VASP then calculated the cells in r²SCAN+rVV10 at one k-point, without spin. A cell counts as relaxed if no force is over 0.15 eV/Å. A learned potential proposes how the ions follow a strain or a field, and directions in which it slides are pinned. That can leave one cell's modulus a fifth too high. The moduli are Voigt's averages, an upper bound. Neighbours are counted within 1.32 times the cation's usual distance to its three nearest anions, and their means are over the cations. The mean bond length averages each kind of bond's median. The formation energy is from the elements' crystals and molecules, whose runs had their own cutoff and k-meshes, with no correction. The electrons' responses are plain r²SCAN's. The spectrum is of independent electrons on a finer mesh, with the empty bands raised by HSE06's shift. Tauc's line is fitted where α is 30,000 to 200,000 per cm, and no gap is given where it ends well below the cells' lowest transitions. The index is at 633 nm, from ε∞ in a finite field, with that spectrum's dispersion.", "check_against_measurements": {"summary": "Against measurements on dense films and bulk glasses of oxides and oxynitrides, this method's mean error, and its root-mean-square error in a change, were: density 1% low and 5% (45 cases); Young's modulus 18% low and 21% (29 cases); index 1% high and 3% (34 cases); dielectric constant κ 3% low and 37% (76 cases); Tauc gap 13% low and 23% (31 cases, and 1 with no value). Over amorphous materials of all sorts, they were 1% high and 2% for 50 bond lengths, and 1% high and 13% for 53 coordination numbers. No formation energy or thermal conductivity was compared.", "properties": {"density": {"bar": "met", "least_change_taken_as_resolved": "12%"}, "Young's modulus": {"bar": "missed, with an error in a change of 21% (23% among films), against a bar of 11% and 64% for predicting no change", "least_change_taken_as_resolved": "26%"}, "refractive index": {"bar": "missed, with an error in a change of 4.1% among films, against a bar of 3.5% and 19% for predicting no change", "least_change_taken_as_resolved": "7%"}, "dielectric constant κ": {"bar": "missed, with an error in a change of 37% (45% among films), against a bar of 15% and 90% for predicting no change", "least_change_taken_as_resolved": "57%"}, "Tauc gap": {"bar": "missed, with an error in a change of 23%, against a bar of 9% and 39% for predicting no change", "least_change_taken_as_resolved": "26%"}, "mean bond length": {"bar": "missed, with an error in a change of 2.7% among films, against a bar of 2% and 22% for predicting no change", "least_change_taken_as_resolved": "4%"}, "mean coordination number": {"bar": "missed, with an error in a change of 13% (15% among films), against a bar of 10% and 69% for predicting no change", "least_change_taken_as_resolved": "17%"}}}, "density_g_per_cm3": {"mean": 6.826, "standard_error": 0.112, "cells": 6}, "youngs_modulus_gpa": {"mean": 122.695, "standard_error": 2.519, "cells": 6}, "refractive_index": {"mean": 2.057, "standard_error": 0.013, "cells": 4}, "static_dielectric_constant": {"mean": 17.053, "standard_error": 0.708, "cells": 4}, "tauc_gap_ev": {"mean": 4.336, "standard_error": 0.045, "cells": 4}, "mean_coordination": {"mean": 5.632, "standard_error": 0.058, "cells": 6}, "mean_bond_length_angstrom": {"mean": 2.05, "standard_error": 0.009, "cells": 6}, "formation_energy_ev_per_atom": {"mean": -3.228, "standard_error": 0.01, "cells": 6}, "reuss_lower_bound_on_youngs_modulus_gpa": 111.501, "neighbours": {"Al": {"O": {"number": 4.545, "median_distance_angstrom": 1.803}}, "Hf": {"O": {"number": 6.425, "median_distance_angstrom": 2.11}}, "Nb": {"O": {"number": 5.5, "median_distance_angstrom": 1.95}}, "O": {"Al": {"number": 0.771, "median_distance_angstrom": 1.803}, "Hf": {"number": 1.437, "median_distance_angstrom": 2.11}, "Nb": {"number": 0.537, "median_distance_angstrom": 1.95}, "Pb": {"number": 0.324, "median_distance_angstrom": 2.537}}, "Pb": {"O": {"number": 6.0, "median_distance_angstrom": 2.537}}}, "spectrum": {"note": "Near and below the gap it includes the defect states that so fast a quench leaves.", "photon_energy_ev": [3.3, 3.8, 4.3, 4.8, 5.3, 5.8, 6.3, 6.8, 7.3], "epsilon_2": [0.0, 0.0, 0.041, 0.238, 0.913, 1.965, 2.885, 3.575, 4.207]}, "notes_on_the_results": {"remarks": ["HSE06's highest filled and lowest empty levels at Γ, which may be a defect's, lie 4.60, 3.95, 4.58, 4.30 eV apart in the cells. It puts the six levels on each side of the gap 1.03 eV further apart, on average, than r²SCAN does.", "Tauc's line is fitted to the cells' mean r²SCAN spectrum of independent electrons, raised by that much, where α is 30,000 to 200,000 cm⁻¹. α first reaches 10,000 cm⁻¹ at 4.60 eV and 100,000 cm⁻¹ at 5.35 eV.", "The cells' own indices are 2.080, 2.073, 2.021, 2.053, and those cells' mean density is 6.836 g/cm³."]}, "run_times": ["melt and quench on the learned potential PET-MAD-S 1.6 (with VASP's single points, to correct its pressure), 6 runs (96 to 103 atoms): 9,891 to 12,343 s each on 4 vCPUs (AMD EPYC).", "r²SCAN+rVV10 relaxation in VASP, 6 runs (96 to 103 atoms): 354 to 919 s each on 16 vCPUs (AMD EPYC, Intel Xeon).", "r²SCAN response to a field in VASP, 4 runs (99 to 103 atoms): 1,625 to 2,989 s each on 16 vCPUs (AMD EPYC).", "r²SCAN+rVV10 force constants in VASP, 4 runs (99 to 103 atoms): 478 to 815 s each on 16 vCPUs (AMD EPYC, Intel Xeon).", "r²SCAN+rVV10 elastic constants in VASP, 6 runs (96 to 103 atoms): 777 to 1,351 s each on 16 vCPUs (AMD EPYC).", "HSE06 levels in VASP, 4 runs (99 to 103 atoms): 197 to 279 s each on 16 vCPUs (AMD EPYC).", "r²SCAN optical spectrum in VASP, 4 runs (99 to 103 atoms): 661 to 1,168 s each on 16 vCPUs (AMD EPYC, Intel Xeon)."]}